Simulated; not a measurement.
{"formula": "Mg3CuGa3Ge2", "space_group": "P-62m", "property": "orbital make-up of the electronic states", "method": {"name": "r²SCAN, with Löwdin's projections of the states", "program": "our DFT code", "known_error": "In our tests on 61 crystals, our DFT code and VASP agreed within 0.05 eV on a centre and 1 point on a share nine times in ten, but another choice of orbitals often changes a share by 10 to 60% of itself, and typically moves a centre by 0.1 eV, or by 0.3 for an early metal's d and 0.7 for a metal's p."}, "notes": ["Our DFT code projects the states on free atoms' orbitals, made orthogonal by Löwdin's method, and our own script averages over energy, so counts and shares are approximate.", "A shell's centre is the mean energy of the middle 80% of its filled states, over all its element's atoms, and its marks are the means around their 10% and 90% points. Its count includes its share of the bonds, so a formally empty shell has one too.", "Energies are from the Fermi level, and states are counted down to −12 eV, or −17 for Ga 4s, Ga 4p, Ge 4s and Ge 4p. A shell may have gaps between its marks, so its centre is a mean and needn't be a level. Weight in a distant band can pull a mark far out, and the centre too.", "Densities of states are of both spins, and are converged to about 5%, except beside narrow peaks and in dips. Those at the Fermi level are averaged over about 0.1 eV, so beside a steep edge they take in its tail.", "The rest of the states lies in shells that aren't named, such as most elements' outer s, or in no orbital, as between the atoms. Most metals' empty p shells aren't projected on, so their neighbours' counts and shares take in part of that weight."], "values": {"filled_shells": {"Cu 3d": {"electrons_per_atom": 9.7, "centre_eV": -3.91, "lower_mark_eV": -4.6, "upper_mark_eV": -3.1}, "Ga 4s": {"electrons_per_atom": 1.3, "centre_eV": -6.6, "lower_mark_eV": -10.7, "upper_mark_eV": -1.4}, "Ga 4p": {"electrons_per_atom": 2.6, "centre_eV": -4.16, "lower_mark_eV": -9.4, "upper_mark_eV": -1.0}, "Ge 4s": {"electrons_per_atom": 1.5, "centre_eV": -8.81, "lower_mark_eV": -11.2, "upper_mark_eV": -3.4}, "Ge 4p": {"electrons_per_atom": 3.5, "centre_eV": -3.29, "lower_mark_eV": -7.1, "upper_mark_eV": -0.8}}, "states_at_the_fermi_level_per_eV_per_atom": 0.23, "mean_states_per_eV_per_atom_in_ranges_from_the_fermi_level": {"−1.5 to 0 eV": 0.3, "−0.3 to 0 eV": 0.25, "0 to 0.3 eV": 0.23, "0 to 1.5 eV": 0.28}, "shares_at_the_fermi_level_percent": {"Ge 4p": 31, "Ga 4p": 30, "Ga 4s": 15, "Cu 3d": 4, "Ge 4s": 3, "the rest": 17}, "states_at_the_fermi_level_per_eV_per_atom_of_its_element": {"Cu 3d": 0.086, "Ga 4s": 0.1, "Ga 4p": 0.21, "Ge 4s": 0.027, "Ge 4p": 0.33}}, "structure": {"cell": {"a": 6.724, "c": 3.996}, "sites": [["Mg", "3f", 0.3993, 0, 0], ["Cu", "1a", 0, 0, 0], ["Ga", "3g", 0.7598, 0, 0.5], ["Ge", "2d", "1/3", "2/3", 0.5]], "relaxed_in": "r²SCAN", "starting_structure": "a calculated one from the Alexandria database"}, "ground_state": {"method": "r²SCAN", "program": "our DFT code", "energy_above_hull_meV_per_atom": 67, "magnetic_order": "none"}, "notes_on_the_results": {"notes": ["Within 1.5 eV of the Fermi level the density of states, per eV and atom and averaged over about 0.1 eV, is highest (0.38) at −1.20 eV. Within 1.5 eV of the Fermi level it is lowest (0.22) at +0.15 eV."]}, "run_times": {"this_property": ["Our DFT code, r²SCAN single point with density of states (9 atoms, 324 k-points, 2,057-point k-mesh for the density of states): 65 s on 4 vCPUs (AMD EPYC)."]}}